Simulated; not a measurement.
{"material": "amorphous Mg₂Nd₂O₅ on GaAs", "family": "amorphous insulators on silicon, germanium and other cubic channels", "design": {"channel": "GaAs", "host": "Mg", "guest": "Nd", "share": 0.5, "nitrogen": 0}, "what": "one periodic stack of amorphous Mg₂Nd₂O₅ and GaAs(001), with two interfaces", "formula": "Ga48Mg30Nd30As40O87", "method": "A stack is periodic, with two abrupt interfaces on GaAs(001), and has no native oxide, interlayer, hydrogen or fixed charge. Both of the channel's faces end in Ga. The insulator has just enough extra anions to take the electrons of the faces' cut bonds. The insulator was melted and quenched between the faces by the learned potential PET-MAD, with every mass set to 25 u, under restraints that keep the channel whole, its back bonds free of anions, the anions apart and the film unpolarised. Then r²SCAN relaxed it for up to about eight steps at one k-point, with the channel's inner planes held, and lined up the two sides by the potentials at their atoms. The insulator's edges are medians over 6 cells of the glass alone, which PET-MAD quenched and r²SCAN relaxed. They are from PBE0 with 1/ε∞ of exact exchange, in one snapshot of PET-MAD's zero-point and 300 K vibrations. The channel's edges are HSE06's at r²SCAN's lattice, with the valence edge raised as spin–orbit coupling raises r²SCAN's. The code is our DFT code, but for the channel's lattice and spin–orbit shift and the glass's ε∞, which are VASP's.", "check_against_measurements": {"summary": "This method failed its check, against internal photoemission from one group on 12 channels and photoemission from seven groups on silicon. Between channels, a change in the insulator's conduction edge over the channel's valence edge was 0.68 eV off (root mean square), where 0.5 was allowed and predicting no change gives 0.70. A change of insulator was 0.69 eV off for electrons, against 0.64, and 0.87 for holes, against 0.92. Without silica, both were about twice as far off as predicting no change. Against internal photoemission, the conduction edges of insulators other than silica lay 0.5 eV too low on silicon, on average, and 0.5 eV too high on germanium. Barriers for holes were 0.7 eV too high on average, and Al₂O₃'s and HfO₂'s on silicon 0.9 to 2.3 eV too high. Nine of the alloy channels weren't compared, SiGe among them. The channel's gap, which the barrier for electrons subtracts, is unchecked, as are the density, the permittivity and the bonds.", "properties": {}}, "known_limit": "Where our DFT code holds a lanthanide's 4f shell in the core, it uses pslibrary's PAW files with an added f projector. That projector was set by agreement with VASP, so a repeat in VASP isn't wholly independent.", "caveats": ["The potential feels no long-range field, and it sets where the ions near the interface end up, and so the interface's dipole. Melting eight pairs again in r²SCAN moved their mean barriers by up to 0.7 eV, and the standard errors leave that out.", "A stack has a gap if r²SCAN gives it over 0.3 eV at its one k-point. The others are averaged in, and the mean is unsound if they are the majority.", "The learned potential treated Nd as La. DFT has Nd with its 4f shell in the core, so the edges leave out any 4f levels.", "By our own rule, a cell is partly crystallised if its cations' strongest Bragg peak is over half a perfect crystal's. Glassy ones have 0.15 to 0.4 of it, and some lie between.", "The hybrid's gaps of these glasses can miss those of real films by about 2 eV either way. Silica's is 9.9 eV against a measured 8.9 (Afanas'ev and Stesmans, 2000)."], "this_stack": {"electron_barrier_ev": 1.816, "hole_barrier_ev": 2.188, "r2scan_gap_at_one_k_point_ev": 1.814}, "mean_of_all_stacks": {"electron_barrier_ev": 1.772, "hole_barrier_ev": 2.231, "percent_with_a_gap": 90.0}, "partly_crystallised": false, "strongest_bragg_peak_of_the_cations": 0.171, "mean_atom_of_the_channel_faces": {"bonds_to_insulator_anions": 2.0, "bonds_to_insulator_cations": 0.062, "bonds_along_the_face": 0.0, "share_with_under_four_bonds": 0.0}, "largest_force_left_ev_angstrom": 0.078, "quench_ps": 13.8, "structure_from_learned_potential": {"lattice_angstrom": [[11.336, 0.0, 0.0], [0.0, 11.336, 0.0], [0.0, 0.0, 33.379]], "sites_fractional": [["Ga", 0.9975, 0.9592, 0.4283], ["Ga", 0.2767, 0.2696, 0.4246], ["Ga", 0.969, 0.4713, 0.4179], ["Ga", 0.2922, 0.7878, 0.429], ["Ga", 0.5152, 0.016, 0.4192], ["Ga", 0.7404, 0.2403, 0.4178], ["Ga", 0.4936, 0.4794, 0.4271], ["Ga", 0.7797, 0.7727, 0.4264], ["As", 0.1248, 0.368, 0.3822], ["As", 0.3771, 0.131, 0.3808], ["As", 0.1392, 0.8728, 0.383], ["As", 0.3857, 0.6306, 0.3872], ["As", 0.6199, 0.3731, 0.3796], ["As", 0.884, 0.1114, 0.3852], ["As", 0.6379, 0.8774, 0.3826], ["As", 0.8664, 0.6227, 0.3807], ["Ga", 0.9996, 0.2447, 0.3398], ["Ga", 0.2501, 0.0024, 0.3391], ["Ga", 0.0036, 0.7491, 0.3405], ["Ga", 0.2527, 0.5061, 0.342], ["Ga", 0.4997, 0.2504, 0.3374], ["Ga", 0.7544, 0.0025, 0.3391], ["Ga", 0.5041, 0.7506, 0.341], ["Ga", 0.746, 0.4988, 0.3381], ["As", 0.125, 0.125, 0.2972], ["As", 0.375, 0.375, 0.2972], ["As", 0.125, 0.625, 0.2972], ["As", 0.375, 0.875, 0.2972], ["As", 0.625, 0.125, 0.2972], ["As", 0.875, 0.375, 0.2972], ["As", 0.625, 0.625, 0.2972], ["As", 0.875, 0.875, 0.2972], ["Ga", 0.0, 0.0, 0.2547], ["Ga", 0.25, 0.25, 0.2547], ["Ga", 0.0, 0.5, 0.2547], ["Ga", 0.25, 0.75, 0.2547], ["Ga", 0.5, 0.0, 0.2547], ["Ga", 0.75, 0.25, 0.2547], ["Ga", 0.5, 0.5, 0.2547], ["Ga", 0.75, 0.75, 0.2547], ["As", 0.125, 0.375, 0.2123], ["As", 0.375, 0.125, 0.2123], ["As", 0.125, 0.875, 0.2123], ["As", 0.375, 0.625, 0.2123], ["As", 0.625, 0.375, 0.2123], ["As", 0.875, 0.125, 0.2123], ["As", 0.625, 0.875, 0.2123], ["As", 0.875, 0.625, 0.2123], ["Ga", 0.0, 0.25, 0.1698], ["Ga", 0.25, 0.0, 0.1698], ["Ga", 0.0, 0.75, 0.1698], ["Ga", 0.25, 0.5, 0.1698], ["Ga", 0.5, 0.25, 0.1698], ["Ga", 0.75, 0.0, 0.1698], ["Ga", 0.5, 0.75, 0.1698], ["Ga", 0.75, 0.5, 0.1698], ["As", 0.125, 0.125, 0.1274], ["As", 0.375, 0.375, 0.1274], ["As", 0.125, 0.625, 0.1274], ["As", 0.375, 0.875, 0.1274], ["As", 0.625, 0.125, 0.1274], ["As", 0.875, 0.375, 0.1274], ["As", 0.625, 0.625, 0.1274], ["As", 0.875, 0.875, 0.1274], ["Ga", 0.9992, 0.9997, 0.0852], ["Ga", 0.2568, 0.2458, 0.0837], ["Ga", 0.0012, 0.4949, 0.0852], ["Ga", 0.247, 0.7507, 0.0838], ["Ga", 0.5013, 0.9983, 0.0828], ["Ga", 0.7507, 0.2526, 0.0846], ["Ga", 0.4972, 0.4995, 0.0843], ["Ga", 0.7553, 0.7464, 0.0855], ["As", 0.1343, 0.3782, 0.0403], ["As", 0.3689, 0.1141, 0.0379], ["As", 0.1028, 0.8601, 0.0422], ["As", 0.3698, 0.6227, 0.0395], ["As", 0.6196, 0.3711, 0.0421], ["As", 0.8923, 0.1402, 0.042], ["As", 0.6419, 0.8748, 0.0409], ["As", 0.8678, 0.6087, 0.0439], ["Ga", 0.0483, 0.2313, 0.9966], ["Ga", 0.2188, 0.9878, 0.0016], ["Ga", 0.9847, 0.7177, 0.997], ["Ga", 0.2168, 0.5236, 0.9937], ["Ga", 0.5126, 0.2341, 0.9991], ["Ga", 0.7584, 0.0306, 0.0019], ["Ga", 0.528, 0.7241, 0.0048], ["Ga", 0.7306, 0.5031, 0.9987], ["O", 0.5513, 0.2128, 0.8599], ["Mg", 0.5652, 0.3933, 0.7264], ["O", 0.0407, 0.566, 0.7362], ["Mg", 0.681, 0.1347, 0.5023], ["O", 0.6579, 0.7007, 0.7824], ["O", 0.3806, 0.4157, 0.5338], ["O", 0.4156, 0.431, 0.8707], ["O", 0.8011, 0.3351, 0.6162], ["O", 0.2137, 0.3779, 0.7301], ["O", 0.0888, 0.0624, 0.5657], ["Mg", 0.5522, 0.4254, 0.5222], ["O", 0.314, 0.9676, 0.8742], ["Mg", 0.1724, 0.3393, 0.916], ["O", 0.7075, 0.8556, 0.6961], ["O", 0.4059, 0.8439, 0.8], ["O", 0.6086, 0.3137, 0.7767], ["O", 0.0272, 0.5416, 0.4632], ["O", 0.4421, 0.2631, 0.715], ["Mg", 0.296, 0.238, 0.7487], ["O", 0.1214, 0.0976, 0.9746], ["Nd", 0.1713, 0.1473, 0.8386], ["O", 0.4427, 0.8201, 0.7039], ["Mg", 0.2064, 0.5291, 0.7616], ["Nd", 0.7636, 0.5855, 0.8256], ["Nd", 0.2192, 0.485, 0.4959], ["Mg", 0.3435, 0.6866, 0.5672], ["Mg", 0.5148, 0.5349, 0.6511], ["Nd", 0.2524, 0.7888, 0.8416], ["O", 0.8871, 0.7413, 0.9537], ["Nd", 0.447, 0.5596, 0.9255], ["Nd", 0.4842, 0.0236, 0.8384], ["O", 0.1427, 0.3604, 0.8561], ["O", 0.7227, 0.4371, 0.5418], ["O", 0.0896, 0.3437, 0.5305], ["O", 0.9558, 0.0429, 0.6693], ["O", 0.0378, 0.0306, 0.4757], ["Nd", 0.8767, 0.8448, 0.666], ["O", 0.7061, 0.7306, 0.4726], ["O", 0.8125, 0.0161, 0.9477], ["Mg", 0.9879, 0.3687, 0.8293], ["O", 0.0908, 0.3393, 0.6156], ["O", 0.6856, 0.9797, 0.5289], ["O", 0.5955, 0.0828, 0.6852], ["O", 0.5782, 0.2506, 0.5269], ["Nd", 0.2083, 0.9314, 0.5166], ["O", 0.2233, 0.2211, 0.4736], ["Nd", 0.2836, 0.4303, 0.6009], ["Mg", 0.0352, 0.6166, 0.8563], ["O", 0.2576, 0.9093, 0.9536], ["O", 0.9373, 0.6091, 0.5345], ["O", 0.6276, 0.1192, 0.9883], ["Nd", 0.5522, 0.8457, 0.502], ["Nd", 0.787, 0.1833, 0.6646], ["O", 0.2535, 0.7024, 0.7421], ["O", 0.3378, 0.0028, 0.6433], ["O", 0.7259, 0.678, 0.8887], ["O", 0.8428, 0.401, 0.7986], ["O", 0.2691, 0.4639, 0.9452], ["Nd", 0.4632, 0.6601, 0.7624], ["O", 0.553, 0.8816, 0.6132], ["Nd", 0.7833, 0.5421, 0.4894], ["Nd", 0.283, 0.716, 0.671], ["O", 0.935, 0.5586, 0.6314], ["Mg", 0.4193, 0.2772, 0.8977], ["O", 0.4994, 0.7141, 0.5458], ["O", 0.2037, 0.0933, 0.7326], ["O", 0.6221, 0.6103, 0.9782], ["Nd", 0.719, 0.8961, 0.7639], ["O", 0.2529, 0.8316, 0.5782], ["Nd", 0.3574, 0.956, 0.7444], ["Mg", 0.1304, 0.2274, 0.5736], ["Mg", 0.7692, 0.4838, 0.6484], ["O", 0.3504, 0.1936, 0.8038], ["O", 0.096, 0.8167, 0.6487], ["Mg", 0.5879, 0.1616, 0.7399], ["O", 0.8424, 0.1826, 0.5206], ["O", 0.2683, 0.2007, 0.9023], ["O", 0.5828, 0.5013, 0.4712], ["Mg", 0.1849, 0.7517, 0.9338], ["Nd", 0.9498, 0.8979, 0.8567], ["O", 0.3595, 0.3989, 0.4438], ["Nd", 0.4625, 0.1775, 0.6445], ["Nd", 0.7669, 0.1971, 0.8199], ["O", 0.4376, 0.3821, 0.6417], ["O", 0.8325, 0.9195, 0.6006], ["O", 0.7755, 0.9901, 0.8277], ["O", 0.92, 0.8876, 0.7373], ["Nd", 0.6936, 0.8214, 0.9351], ["O", 0.541, 0.0221, 0.7693], ["O", 0.5073, 0.2892, 0.947], ["O", 0.772, 0.1498, 0.7488], ["O", 0.0832, 0.7561, 0.8861], ["Nd", 0.9948, 0.0978, 0.7414], ["Mg", 0.0246, 0.7093, 0.4865], ["Mg", 0.7025, 0.2767, 0.5703], ["O", 0.2333, 0.522, 0.6629], ["O", 0.9394, 0.2748, 0.7089], ["Nd", 0.0032, 0.233, 0.4804], ["Mg", 0.3471, 0.4152, 0.6949], ["Mg", 0.3952, 0.9273, 0.5931], ["O", 0.9265, 0.4975, 0.8776], ["O", 0.1637, 0.5938, 0.8183], ["Mg", 0.2727, 0.4685, 0.839], ["O", 0.9217, 0.8255, 0.4486], ["O", 0.8557, 0.3579, 0.4423], ["Mg", 0.4708, 0.3309, 0.8145], ["Mg", 0.9486, 0.1224, 0.9258], ["O", 0.3729, 0.4829, 0.7899], ["O", 0.9887, 0.1987, 0.808], ["O", 0.4977, 0.7765, 0.9536], ["O", 0.0379, 0.8268, 0.5309], ["Nd", 0.0556, 0.7058, 0.5855], ["Nd", 0.3859, 0.1996, 0.524], ["Nd", 0.9341, 0.4326, 0.576], ["O", 0.9227, 0.7081, 0.8203], ["O", 0.6577, 0.5977, 0.6308], ["O", 0.6301, 0.1247, 0.4454], ["O", 0.3009, 0.2179, 0.5854], ["Mg", 0.892, 0.3663, 0.9167], ["O", 0.3316, 0.7109, 0.9018], ["O", 0.645, 0.1482, 0.6058], ["O", 0.409, 0.6403, 0.6193], ["O", 0.5613, 0.9642, 0.9022], ["O", 0.0206, 0.2841, 0.9438], ["O", 0.1036, 0.913, 0.8103], ["O", 0.4078, 0.9042, 0.4475], ["O", 0.2109, 0.7446, 0.4751], ["Mg", 0.8502, 0.6006, 0.9214], ["Mg", 0.5626, 0.9089, 0.6727], ["O", 0.4037, 0.9913, 0.5369], ["Mg", 0.5679, 0.7105, 0.601], ["Mg", 0.2067, 0.0479, 0.9209], ["Mg", 0.6708, 0.9848, 0.5895], ["Nd", 0.0445, 0.7443, 0.7634], ["Nd", 0.1377, 0.0119, 0.6347], ["Nd", 0.6556, 0.1504, 0.9203], ["Nd", 0.9001, 0.9779, 0.5387], ["Mg", 0.4044, 0.8802, 0.9207], ["O", 0.7152, 0.3844, 0.6963], ["O", 0.8335, 0.2223, 0.8917], ["O", 0.8039, 0.4619, 0.9524], ["O", 0.0565, 0.0446, 0.8897], ["O", 0.1198, 0.6454, 0.9747], ["O", 0.4741, 0.5304, 0.708], ["Mg", 0.8088, 0.3354, 0.7442], ["O", 0.2045, 0.5873, 0.5575], ["Nd", 0.0519, 0.4321, 0.6846]]}, "structure_after_r2scan": {"lattice_angstrom": [[11.336, 0.0, 0.0], [0.0, 11.336, 0.0], [0.0, 0.0, 33.379]], "sites_fractional": [["Ga", 0.9992, 0.9623, 0.4306], ["Ga", 0.2759, 0.2782, 0.427], ["Ga", 0.9717, 0.4758, 0.4204], ["Ga", 0.2947, 0.7965, 0.4319], ["Ga", 0.5192, 0.0202, 0.4203], ["Ga", 0.7411, 0.2446, 0.4197], ["Ga", 0.4925, 0.4853, 0.4289], ["Ga", 0.7775, 0.7753, 0.4292], ["As", 0.1243, 0.3709, 0.3831], ["As", 0.3766, 0.1353, 0.3831], ["As", 0.1401, 0.8753, 0.3845], ["As", 0.3853, 0.6367, 0.3888], ["As", 0.6189, 0.3759, 0.3809], ["As", 0.8845, 0.1143, 0.3865], ["As", 0.6396, 0.8798, 0.3833], ["As", 0.8661, 0.6249, 0.3827], ["Ga", 0.0001, 0.2456, 0.3406], ["Ga", 0.2513, 0.0041, 0.3402], ["Ga", 0.0043, 0.7497, 0.3417], ["Ga", 0.2542, 0.5088, 0.3431], ["Ga", 0.5005, 0.2512, 0.3383], ["Ga", 0.756, 0.0037, 0.3396], ["Ga", 0.505, 0.7524, 0.3417], ["Ga", 0.747, 0.4999, 0.3392], ["As", 0.125, 0.125, 0.2972], ["As", 0.375, 0.375, 0.2972], ["As", 0.125, 0.625, 0.2972], ["As", 0.375, 0.875, 0.2972], ["As", 0.625, 0.125, 0.2972], ["As", 0.875, 0.375, 0.2972], ["As", 0.625, 0.625, 0.2972], ["As", 0.875, 0.875, 0.2972], ["Ga", 0.0, 0.0, 0.2547], ["Ga", 0.25, 0.25, 0.2547], ["Ga", 0.0, 0.5, 0.2547], ["Ga", 0.25, 0.75, 0.2547], ["Ga", 0.5, 0.0, 0.2547], ["Ga", 0.75, 0.25, 0.2547], ["Ga", 0.5, 0.5, 0.2547], ["Ga", 0.75, 0.75, 0.2547], ["As", 0.125, 0.375, 0.2123], ["As", 0.375, 0.125, 0.2123], ["As", 0.125, 0.875, 0.2123], ["As", 0.375, 0.625, 0.2123], ["As", 0.625, 0.375, 0.2123], ["As", 0.875, 0.125, 0.2123], ["As", 0.625, 0.875, 0.2123], ["As", 0.875, 0.625, 0.2123], ["Ga", 0.0, 0.25, 0.1698], ["Ga", 0.25, 0.0, 0.1698], ["Ga", 0.0, 0.75, 0.1698], ["Ga", 0.25, 0.5, 0.1698], ["Ga", 0.5, 0.25, 0.1698], ["Ga", 0.75, 0.0, 0.1698], ["Ga", 0.5, 0.75, 0.1698], ["Ga", 0.75, 0.5, 0.1698], ["As", 0.125, 0.125, 0.1274], ["As", 0.375, 0.375, 0.1274], ["As", 0.125, 0.625, 0.1274], ["As", 0.375, 0.875, 0.1274], ["As", 0.625, 0.125, 0.1274], ["As", 0.875, 0.375, 0.1274], ["As", 0.625, 0.625, 0.1274], ["As", 0.875, 0.875, 0.1274], ["Ga", 0.9978, 0.0015, 0.0846], ["Ga", 0.2544, 0.2479, 0.083], ["Ga", 0.9985, 0.4965, 0.0846], ["Ga", 0.2449, 0.7524, 0.0835], ["Ga", 0.5015, 0.9983, 0.0822], ["Ga", 0.75, 0.2526, 0.0838], ["Ga", 0.4952, 0.501, 0.0833], ["Ga", 0.7531, 0.7484, 0.085], ["As", 0.1289, 0.3796, 0.0398], ["As", 0.3676, 0.115, 0.0383], ["As", 0.1003, 0.8614, 0.0421], ["As", 0.3654, 0.6257, 0.0391], ["As", 0.6179, 0.3711, 0.0418], ["As", 0.8889, 0.1395, 0.0407], ["As", 0.6398, 0.875, 0.0398], ["As", 0.8615, 0.6087, 0.0437], ["Ga", 0.0419, 0.2339, 0.9949], ["Ga", 0.2174, 0.9912, 0.0019], ["Ga", 0.9761, 0.7224, 0.9974], ["Ga", 0.2088, 0.5297, 0.9942], ["Ga", 0.5101, 0.2337, 0.9988], ["Ga", 0.7529, 0.0311, 0.9999], ["Ga", 0.5241, 0.7259, 0.0032], ["Ga", 0.7225, 0.5058, 0.997], ["O", 0.5413, 0.2144, 0.8599], ["Mg", 0.5578, 0.3943, 0.7277], ["O", 0.0329, 0.5718, 0.7362], ["Mg", 0.6784, 0.1369, 0.5041], ["O", 0.6464, 0.7082, 0.7833], ["O", 0.3768, 0.4197, 0.5365], ["O", 0.4071, 0.4387, 0.8727], ["O", 0.7973, 0.338, 0.618], ["O", 0.207, 0.3824, 0.7309], ["O", 0.0808, 0.064, 0.5685], ["Mg", 0.5488, 0.4267, 0.5227], ["O", 0.3047, 0.9744, 0.874], ["Mg", 0.1619, 0.3453, 0.9145], ["O", 0.7031, 0.8565, 0.6978], ["O", 0.3952, 0.8472, 0.8002], ["O", 0.6009, 0.3089, 0.7776], ["O", 0.0285, 0.5465, 0.4658], ["O", 0.434, 0.2635, 0.7156], ["Mg", 0.2868, 0.2387, 0.7486], ["O", 0.1254, 0.105, 0.9764], ["Nd", 0.1639, 0.1544, 0.8386], ["O", 0.4345, 0.8228, 0.7036], ["Mg", 0.1985, 0.537, 0.7604], ["Nd", 0.7634, 0.5963, 0.8234], ["Nd", 0.2109, 0.4699, 0.4995], ["Mg", 0.3341, 0.6903, 0.5679], ["Mg", 0.5077, 0.5388, 0.6521], ["Nd", 0.2445, 0.7979, 0.8417], ["O", 0.873, 0.7482, 0.9561], ["Nd", 0.4309, 0.5643, 0.926], ["Nd", 0.4707, 0.0298, 0.837], ["O", 0.1369, 0.3664, 0.8541], ["O", 0.7211, 0.437, 0.5431], ["O", 0.0747, 0.3419, 0.5322], ["O", 0.9527, 0.0555, 0.6702], ["O", 0.0443, 0.0327, 0.4778], ["Nd", 0.8748, 0.8657, 0.6679], ["O", 0.7039, 0.7321, 0.4754], ["O", 0.8002, 0.0167, 0.9451], ["Mg", 0.9804, 0.3739, 0.8278], ["O", 0.0899, 0.3494, 0.6165], ["O", 0.6803, 0.9812, 0.5311], ["O", 0.5937, 0.0871, 0.6861], ["O", 0.5735, 0.2518, 0.5287], ["Nd", 0.1973, 0.9339, 0.521], ["O", 0.2232, 0.24, 0.4778], ["Nd", 0.2797, 0.4336, 0.6023], ["Mg", 0.0301, 0.625, 0.8542], ["O", 0.2528, 0.9144, 0.9537], ["O", 0.9291, 0.607, 0.5379], ["O", 0.6237, 0.1208, 0.9873], ["Nd", 0.55, 0.8498, 0.5036], ["Nd", 0.7798, 0.1916, 0.667], ["O", 0.2451, 0.714, 0.7412], ["O", 0.3294, 0.0138, 0.6446], ["O", 0.7302, 0.6874, 0.8855], ["O", 0.831, 0.4066, 0.7997], ["O", 0.2592, 0.4672, 0.9462], ["Nd", 0.4548, 0.6683, 0.761], ["O", 0.5468, 0.8872, 0.6147], ["Nd", 0.7838, 0.5434, 0.4916], ["Nd", 0.2752, 0.7228, 0.6703], ["O", 0.9332, 0.5599, 0.6326], ["Mg", 0.4101, 0.2817, 0.8974], ["O", 0.49, 0.7227, 0.547], ["O", 0.1964, 0.0918, 0.7362], ["O", 0.6012, 0.5995, 0.9778], ["Nd", 0.7153, 0.8985, 0.7645], ["O", 0.2434, 0.8352, 0.5832], ["Nd", 0.3523, 0.9567, 0.7445], ["Mg", 0.1236, 0.2301, 0.576], ["Mg", 0.7638, 0.489, 0.6492], ["O", 0.3425, 0.1949, 0.8048], ["O", 0.0856, 0.8152, 0.6515], ["Mg", 0.5839, 0.1613, 0.7403], ["O", 0.8437, 0.1741, 0.5194], ["O", 0.257, 0.2071, 0.9015], ["O", 0.5857, 0.5004, 0.4721], ["Mg", 0.1743, 0.7595, 0.9332], ["Nd", 0.9493, 0.9057, 0.8523], ["O", 0.3549, 0.4109, 0.4456], ["Nd", 0.4565, 0.1822, 0.6468], ["Nd", 0.7598, 0.2014, 0.8181], ["O", 0.432, 0.3848, 0.643], ["O", 0.8273, 0.9344, 0.6033], ["O", 0.7752, 0.9961, 0.8266], ["O", 0.9177, 0.9002, 0.7388], ["Nd", 0.6879, 0.8295, 0.93], ["O", 0.538, 0.0204, 0.77], ["O", 0.5005, 0.2844, 0.9466], ["O", 0.7704, 0.1562, 0.7478], ["O", 0.0706, 0.7628, 0.8862], ["Nd", 0.9891, 0.1064, 0.7408], ["Mg", 0.0248, 0.7143, 0.4885], ["Mg", 0.6892, 0.2855, 0.5742], ["O", 0.2281, 0.5288, 0.664], ["O", 0.9375, 0.2856, 0.7087], ["Nd", 0.9979, 0.2315, 0.4814], ["Mg", 0.3404, 0.4199, 0.6956], ["Mg", 0.3891, 0.9333, 0.5946], ["O", 0.9234, 0.5038, 0.8762], ["O", 0.1637, 0.6074, 0.818], ["Mg", 0.2689, 0.4775, 0.8381], ["O", 0.919, 0.8317, 0.4508], ["O", 0.8577, 0.3611, 0.4456], ["Mg", 0.4646, 0.332, 0.8141], ["Mg", 0.9313, 0.1277, 0.9216], ["O", 0.372, 0.4919, 0.7902], ["O", 0.9814, 0.203, 0.8079], ["O", 0.4999, 0.785, 0.9526], ["O", 0.0276, 0.8276, 0.5345], ["Nd", 0.0484, 0.7035, 0.5876], ["Nd", 0.3816, 0.2033, 0.5275], ["Nd", 0.9288, 0.4344, 0.5777], ["O", 0.9204, 0.7152, 0.8168], ["O", 0.65, 0.5991, 0.6306], ["O", 0.6332, 0.1283, 0.4464], ["O", 0.2951, 0.2242, 0.5871], ["Mg", 0.8804, 0.3726, 0.9149], ["O", 0.3226, 0.7182, 0.9023], ["O", 0.6332, 0.1563, 0.6085], ["O", 0.4016, 0.645, 0.6202], ["O", 0.5552, 0.9686, 0.8994], ["O", 0.0088, 0.2848, 0.9424], ["O", 0.1028, 0.916, 0.8095], ["O", 0.4185, 0.9062, 0.4493], ["O", 0.21, 0.7632, 0.4782], ["Mg", 0.8503, 0.6111, 0.92], ["Mg", 0.56, 0.9117, 0.674], ["O", 0.3914, 0.9972, 0.5382], ["Mg", 0.5604, 0.7157, 0.6019], ["Mg", 0.1978, 0.0533, 0.9205], ["Mg", 0.6636, 0.9931, 0.5915], ["Nd", 0.0424, 0.7534, 0.7613], ["Nd", 0.1316, 0.0063, 0.6342], ["Nd", 0.6422, 0.1494, 0.9181], ["Nd", 0.8948, 0.9805, 0.5411], ["Mg", 0.3982, 0.8839, 0.9197], ["O", 0.7072, 0.3858, 0.6971], ["O", 0.8149, 0.2292, 0.8907], ["O", 0.8031, 0.4735, 0.9517], ["O", 0.0475, 0.0507, 0.8889], ["O", 0.1126, 0.6523, 0.9755], ["O", 0.4689, 0.5339, 0.7092], ["Mg", 0.8081, 0.3434, 0.7438], ["O", 0.1952, 0.5866, 0.5592], ["Nd", 0.0486, 0.441, 0.6839]]}, "definitions": "The barrier for holes is the channel's valence edge less the insulator's, and that for electrons is the insulator's conduction edge less the channel's. By our own rule, the glass's valence edge passes over one filled level for every 20 anions, which in oxides usually puts it 0.2 to 0.7 eV under the highest, and with nitrogen can put it further. Its conduction edge passes over up to as many empty levels that are spread over fewer than ten atoms.", "run_times": ["r²SCAN and HSE06 on the channel's crystal in our DFT code (8 atoms): 46 s on 16 vCPUs (Intel Xeon).", "melt, quench and vibrations of the glass with PET-MAD, 6 runs (108 atoms): 1,228 to 2,062 s each on 4 vCPUs (AMD EPYC, Intel Xeon).", "r²SCAN relaxation of the glass in our DFT code, 6 runs (108 atoms): 171 to 742 s each on 16 vCPUs (AMD EPYC, Intel Xeon).", "levels of the glass in our DFT code, once with HSE06 and twice with dielectric-dependent PBE0, 6 runs (108 atoms): 230 to 869 s each on 16 vCPUs (AMD EPYC, Intel Xeon).", "melt and quench of the insulator on the channel with PET-MAD, 10 runs (235 atoms): 1,196 to 2,361 s each on 16 vCPUs (AMD EPYC).", "r²SCAN relaxation of the stack in our DFT code, 10 runs (235 atoms): 392 to 679 s each on 16 vCPUs (AMD EPYC, Intel Xeon)."]}